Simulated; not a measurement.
{"formula": "PrMgNi4", "space_group": "F-43m", "property": "plasma frequency and Fermi velocity", "method": {"name": "r²SCAN", "program": "Our DFT code and BoltzTraP2 26.3.1", "known_error": "In our tests on 28 metals, its plasma frequencies missed the measured ones by 13% in the median and were mostly too high, most of all in the magnets Fe and FeSn, at 1.7 and 2.6 times the measured."}, "notes": ["BoltzTraP2 interpolated the bands from 84 irreducible k-points. The sums over the Fermi surface are at 300 K, without spin–orbit coupling. The plasma frequency is Drude's, unscreened. All electrons are taken to have one mean free path λ, which isn't calculated. Correlations that make electrons heavier are left out.", "These are the figures of the magnetic order that is given, and can change much with that order.", "The remaining notes are on the crystal's structure and ground state.", "Pr is calculated as trivalent, with its 4f electrons held in the core, so their moment and levels are left out. Its PAW file is pslibrary's, regenerated with an added f projector that was set by agreement with VASP."], "caution": "The crystal's structure or ground state is in some doubt; see the notes after the results.", "structure": {"cell": {"a": 7.058}, "sites": [["Pr", "4a", 0, 0, 0], ["Mg", "4c", 0.25, 0.25, 0.25], ["Ni", "16e", 0.6231, 0.6231, 0.6231]], "relaxed_in": "r²SCAN", "starting_structure": "a calculated one from the Materials Project"}, "values": {"plasma_frequency_eV": 3.34, "rms_fermi_velocity_1e5_m_per_s": 3.47, "resistivity_times_mean_free_path_1e-16_ohm_m2": 16.3, "spin_polarisation_of_current_percent": -31}, "ground_state": {"method": "r²SCAN", "program": "our DFT code", "energy_above_hull_meV_per_atom": 0, "magnetic_order_without_4f_moments": "ferromagnetic", "kind_of_order_is_decided_in_this_method": false}, "notes_on_the_results": {"notes": ["The mean plasma frequency is 1.96 eV for the majority spin and 2.71 eV for the minority spin, which add in squares. In these sums the two spins have 0.12 and 0.40 states per eV and atom, with root-mean-square velocities of 4.21 and 3.21 × 10⁵ m/s. With one relaxation time, the current's spin polarisation is 31%, in favour of the minority spin.", "The remaining notes are on the crystal's structure and ground state.", "The magnetic order is undecided, since the lowest states are too close to rank with confidence. DFT often gives a metal weak moments, outside its 4f shells, that the real one lacks, so this one's may not be real."]}, "run_times": {"this_property": ["Our DFT code, r²SCAN single point with band energies, 2 runs (6 atoms, 1,024 k-points, spin-polarised): 22 s (bands at 45 k-points) and 32 s (bands at 84 k-points) on 4 vCPUs (AMD EPYC).", "Our DFT code, r²SCAN single point with band energies (6 atoms, 1,024 k-points, bands at 320 k-points, spin-polarised): 21 s on 16 vCPUs (AMD EPYC).", "BoltzTraP2, band interpolation and Boltzmann transport, 2 runs (6 atoms, 15 bands): 6 s (84 irreducible k-points) and 7 s (45 irreducible k-points) on 4 vCPUs (AMD EPYC).", "Together these used 10 vCPU-minutes."]}}